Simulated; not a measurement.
{"formula": "C9H13N3O", "space_group": "P-1", "property": "Bader charges", "method": {"name": "r²SCAN+rVV10, with Bader's analysis of the density", "program": "our DFT code", "known_error": "In our tests on over 100 crystals, our DFT code's and VASP's mean charges of an element differed by 0.01 e in the median, and by about 0.3 e at most, in perchlorates, where our DFT code's match a calculation with all the electrons."}, "notes": ["Sites are numbered by element in the order of the structure's list, and are given only where an element's atoms differ by 0.05 e or more.", "A Bader charge is not an oxidation state: in a salt it's usually smaller, and in an alloy it also counts how the atoms share the space.", "Our own script averages the atoms' charges, and gives any maximum of the density on a bond between two like atoms of a non-metal or metalloid to those atoms.", "The remaining notes are on the crystal's structure and ground state.", "In a crystal of molecules, the gap in r²SCAN+rVV10 was typically 35 to 45% narrower than by G₀W₀ in our tests."], "values": {"mean_charges_e": {"C": 0.23, "H": 0.17, "O": -1.28, "N": -1.0}, "charges_of_unlike_sites_e": {"C1": 1.49, "C2": 0.38, "C3": 0.41, "C4": -0.01, "C5": -0.04, "C6": -0.04, "C7": -0.05, "C8": 0.0, "C9": -0.05, "H1": 0.46, "H2": 0.03, "H3": 0.03, "H4": 0.01, "H5": 0.06, "H6": 0.44, "H7": 0.08, "H8": 0.02, "H9": 0.49, "H10": 0.03, "H11": 0.03, "H12": 0.04, "H13": 0.43, "N1": -1.27, "N2": -0.96, "N3": -0.75}, "mean_basin_volumes_Å3": {"C": 9.7, "H": 5.5, "O": 16.5, "N": 13.0}}, "structure": {"cell": {"a": 5.138, "b": 5.87, "c": 14.831, "alpha": 88.77, "beta": 84.01, "gamma": 83.89}, "sites": [["C", "2i", 0.005, 0.3459, 0.3949], ["C", "2i", 0.1247, 0.542, 0.3436], ["C", "2i", 0.222, 0.2449, 0.7365], ["C", "2i", 0.2247, 0.818, 0.0603], ["C", "2i", 0.2471, 0.4303, 0.7915], ["C", "2i", 0.3787, 0.0385, 0.7498], ["C", "2i", 0.4244, 0.4087, 0.8568], ["C", "2i", 0.417, 0.7945, 0.1303], ["C", "2i", 0.445, 0.979, 0.1853], ["H", "2i", -0.001, 0.1097, 0.6488], ["H", "2i", 0.0411, 0.917, 0.0863], ["H", "2i", 0.1305, 0.5933, 0.7837], ["H", "2i", 0.1763, 0.6511, 0.0402], ["H", "2i", 0.2231, 0.4733, 0.2792], ["H", "2i", 0.2393, 0.8954, 0.4982], ["H", "2i", 0.2804, 0.5918, 0.3815], ["H", "2i", 0.3028, 0.9064, -0.0008], ["H", "2i", 0.3307, 0.444, 0.5677], ["H", "2i", 0.3227, 0.1397, 0.1778], ["H", "2i", 0.3656, 0.8932, 0.7071], ["H", "2i", 0.4402, 0.5559, 0.8982], ["H", "2i", 0.5044, 0.8342, 0.5531], ["O", "2i", 0.1332, 0.1557, 0.403], ["N", "2i", 0.0589, 0.2597, 0.6672], ["N", "2i", 0.244, 0.6087, 0.5699], ["N", "2i", 0.3767, 0.7671, 0.515]], "relaxed_in": "r²SCAN+rVV10", "starting_structure": "a measured one from the Crystallography Open Database"}, "ground_state": {"method": "r²SCAN+rVV10", "program": "our DFT code", "energy_above_hull_meV_per_atom": 167, "magnetic_order": "none"}, "notes_on_the_results": {"notes": ["The basins leave out 3% of the cell, where the density is under 0.001 electrons per bohr³.", "The remaining notes are on the crystal's structure and ground state.", "Its volume ends 5% smaller than in the measured structure from which it began. The calculation leaves out thermal and zero-point expansion."]}, "run_times": {"this_property": ["Our DFT code, r²SCAN+rVV10 single point with Bader charges (52 atoms, 100 k-points): 27 s on 16 vCPUs (AMD EPYC)."]}}